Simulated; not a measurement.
{"material": "amorphous LaAlO₃", "defect": "Fe in place of Al", "method": "These results are calculated by density functional theory, in the hybrid HSE06 unless a key names another functional. The film is modelled by 6 periodic cells, with no surface, which were chosen from 8 for a low energy and a wide gap. First the learned potential PET-MAD-S 1.6 quenched them from the melt at about 60 K/ps, with springs to keep hot anions from pairing. r²SCAN then aged each by keeping whichever of over 100 local disturbances lowered it, and r²SCAN+rVV10 relaxed it to zero stress. Plain r²SCAN then relaxed its atoms once more. Each site is a random Al atom of a cell. The film only relaxes about the defect, and isn't melted or annealed with it, so an impurity that was there during growth may be bonded otherwise. Our plane-wave PAW DFT code relaxed each charge at fixed volume and spin, first in r²SCAN (500 eV) from distorted starts and from the neighbouring charges' structures, and then in HSE06 (450 eV) from the best of those, at the k-point (¼, ¼, ¼), with Γ too for the band edges. Spin–orbit coupling and zero-point motion are left out. Charged cells have Kumagai and Oba's correction, and vertical levels that of Gake et al., both in our own code, with the film's dielectric constants from perturbation theory in r²SCAN, at Γ in one to three of its cells.", "known_error": "In our tests, mostly on vacancies, H and main-group guests in oxides and nitrides, a site's thermodynamic level in HSE06 moved by 0.05 eV in VASP at the same structures (root mean square), by 0.2 in a cell four times as large, and by 0.2 with 60% more starts, which moved a mean of six sites by 0.1. Most hardly moved, and a few by 1 eV or more. Those starts moved HSE06's vertical levels by 0.4 eV, and formation energies in both HSE06 and r²SCAN by 0.2, apart from two sites in Si₃N₄. Where we compared them, HSE06's gaps of such cells lay from about 1.5 eV under measured ones (SiO₂ and AlN) to about 1 over (Nb₂O₅), so whether a level near an edge is in a real film's gap isn't settled.", "check_against_measurements": "In HSE06, eleven vertical levels in amorphous oxides were 0.9 eV from measured absorption, photoemission and detrapping energies (root mean square), which misses our bar of 0.6, though an absorption also has the attraction that these leave out. The error in a change was 1.2 eV, against 2.1 for predicting none. HSE06's thermodynamic levels in two silicate glasses failed against redox potentials in melts: under 80% of pairs were in order, and changes were worse than predicting none. A melt compensates each charge and these cells don't, and the errors follow the defect's charge, by about 1 eV for each unit.", "definitions": "A level is the Fermi level at which two relaxed charges are equal in energy, whatever barrier lies between them. A vertical level keeps the atoms of its first charge, and has no attraction between electron and hole. Each method's edges are its own highest filled and lowest empty levels of the same cell with nothing added. They can be tail states, and they and the film's own traps can lie on the miscoordinated atoms that a fast quench leaves. U is the level at which a charge gains an electron less that at which it loses one. It is given only at sites where every carrier is on or beside the defect, and the spin on the Fe changes in both steps with no bond between anions made or broken, so its mean needn't be the difference of the mean levels. A carrier counts as spread if under about half of it lies in a sphere of 15 atoms' volume. So small a cell can't hold a shallow, hydrogen-like state. A state with no unpaired electron is spin-restricted. Each method has its own state of each charge, which is the lowest that it found, except that one with a spread carrier has to be 0.7 eV lower to count, and one with a carrier trapped elsewhere 0.5 eV. Charges that weren't tried can be lower, as the film itself can trap further carriers. A bond is any contact within 0.45 Å of the covalent radii's sum that no third atom bridges at over 80°. Formation energies have the Fermi level at the method's own valence edge, and exchange atoms with bcc Fe and fcc Al. They leave out what the glass itself gained, where undoing the defect shows a gain. If the Fe held all the change, its formal valence would be the charge plus 3. An atom's spin or share is that in its Voronoi cell.", "charges_tried": ["+1", "0", "−1", "−2"], "site": "1 of 6", "place_angstrom": [4.68, 2.21, 4.29], "bonds_of_the_Al_that_was_there_in_r2scan": "O at 1.71, O at 1.73, O at 1.78, O at 1.79 Å", "the_host_cells_atoms_by_number_of_bonds_in_r2scan": {"Al": {"4": 18, "5": 3}, "La": {"6": 6, "7": 9, "8": 5, "9": 1}, "O": {"3": 19, "4": 42, "5": 2}}, "structure_before_relaxing_made_from_the_r2scan_host": {"lattice_angstrom": [[11.308, -0.097, 0.206], [-0.097, 11.416, 0.007], [0.204, 0.007, 11.607]], "positions_angstrom": {"Al1": [1.47, 2.74, 6.25], "Al2": [2.61, 8.55, 4.9], "Al3": [5.11, 5.37, 9.05], "Al4": [10.72, 0.56, 5.37], "Al5": [3.9, 3.0, 1.41], "Al6": [9.84, 9.94, 7.42], "Al7": [2.59, 4.5, 3.79], "Al8": [10.85, 7.65, 5.43], "Al9": [9.4, 4.23, 0.49], "Al10": [3.88, 0.74, 11.05], "Al11": [1.26, 10.45, 0.66], "Al12": [3.54, 9.13, 10.35], "Al13": [1.08, 6.88, 10.67], "Al14": [7.06, 7.38, 7.76], "Al15": [10.46, 9.15, 10.4], "Al16": [0.74, 9.8, 3.15], "Al17": [0.61, 4.41, 1.35], "Al18": [4.67, 7.02, 3.39], "Al19": [3.34, 0.16, 5.91], "Al20": [7.64, 9.97, 2.11], "La21": [6.93, 4.98, 2.39], "La22": [7.05, 3.17, 10.75], "La23": [7.0, 4.27, 6.32], "La24": [4.63, 10.68, 2.52], "La25": [1.61, 1.46, 2.86], "La26": [2.09, 5.69, 7.29], "La27": [3.55, 5.96, 0.56], "La28": [10.14, 7.19, 1.77], "La29": [7.06, 10.79, 10.01], "La30": [7.03, 7.64, 11.42], "La31": [4.37, 8.85, 7.37], "La32": [9.77, 5.81, 8.59], "La33": [1.37, 3.31, 9.9], "La34": [1.24, 11.2, 8.58], "La35": [10.24, 0.76, 11.65], "La36": [6.98, 11.3, 6.13], "La37": [7.73, 7.98, 4.71], "La38": [4.73, 2.14, 8.08], "La39": [10.33, 4.53, 4.85], "La40": [9.42, 1.89, 8.11], "La41": [8.16, 1.67, 3.16], "O42": [8.83, -0.09, 1.9], "O43": [5.46, 1.11, 10.31], "O44": [1.05, 4.07, 3.05], "O45": [3.28, 5.95, 3.18], "O46": [8.37, 1.33, 10.23], "O47": [6.22, 4.05, 8.69], "O48": [2.42, 3.74, 0.78], "O49": [3.03, 7.37, 6.08], "O50": [0.83, 0.72, 0.96], "O51": [9.27, 3.98, 6.99], "O52": [4.03, 8.61, 3.82], "O53": [9.3, 4.18, 10.26], "O54": [8.14, 8.28, 2.21], "O55": [8.94, 9.78, 10.97], "O56": [5.25, 9.03, 9.96], "O57": [11.01, 3.25, 0.4], "O58": [10.76, 9.21, 8.68], "O59": [0.01, 11.2, 3.86], "O60": [0.2, 9.25, 1.59], "O61": [5.29, 3.91, 0.98], "O62": [2.28, 4.11, 5.46], "O63": [8.03, 6.43, 6.65], "O64": [5.95, 1.5, 3.35], "O65": [5.06, 2.96, 5.77], "O66": [0.86, 5.82, 9.3], "O67": [6.89, 10.2, 3.76], "O68": [5.47, 5.98, 10.64], "O69": [3.55, 4.52, 8.88], "O70": [0.3, 2.2, 5.05], "O71": [9.04, 0.99, 5.26], "O72": [10.21, 4.85, 2.09], "O73": [9.87, 6.86, 4.19], "O74": [2.8, 9.53, 8.83], "O75": [7.05, 1.78, 7.45], "O76": [2.47, 1.4, 6.81], "O77": [3.68, 3.2, 3.19], "O78": [5.31, 6.98, 1.72], "O79": [2.21, 10.49, 2.44], "O80": [11.23, 1.38, 9.61], "O81": [0.78, 3.56, 7.61], "O82": [0.45, 10.33, 10.75], "O83": [5.43, 6.63, 7.86], "O84": [3.59, 0.8, 4.32], "O85": [8.13, 3.95, 4.2], "O86": [8.21, 5.77, 0.66], "O87": [6.28, 10.05, 0.96], "O88": [6.06, 6.34, 4.24], "O89": [0.99, 5.96, 0.57], "O90": [4.71, 11.34, 6.86], "O91": [3.79, 1.29, 1.13], "O92": [8.23, 3.04, 1.16], "O93": [2.86, 1.42, 9.79], "O94": [11.26, 6.31, 6.47], "O95": [3.17, 10.48, 11.45], "O96": [10.81, 7.54, 10.97], "O97": [0.94, 8.45, 4.29], "O98": [9.76, 8.92, 5.99], "O99": [7.98, 7.35, 9.24], "O100": [2.65, 7.69, 10.85], "O101": [6.69, 8.86, 6.8], "O102": [10.95, -0.05, 6.99], "O103": [2.56, 10.01, 5.87], "O104": [8.41, 10.8, 7.94], "Fe105": [4.68, 2.21, 4.29]}}, "gap_in_hse06_ev": 5.22, "gap_in_r2scan_ev": 4.06, "levels": [{"charges": "+1/0", "above_valence_edge_in_hse06_ev": 0.46, "below_conduction_edge_in_hse06_ev": 4.76, "above_valence_edge_in_r2scan_ev": 0.3}, {"charges": "0/−1", "above_valence_edge_in_hse06_ev": 2.99, "below_conduction_edge_in_hse06_ev": 2.23, "above_valence_edge_in_r2scan_ev": 2.38}, {"charges": "−1/−2", "above_valence_edge_in_hse06_ev": 4.47, "below_conduction_edge_in_hse06_ev": 0.75, "above_valence_edge_in_r2scan_ev": 3.44}], "vertical_levels": [{"from_charge": "+1", "to_charge": "0", "above_valence_edge_in_hse06_ev": 1.83, "below_conduction_edge_in_hse06_ev": 3.39}, {"from_charge": "0", "to_charge": "−1", "above_valence_edge_in_hse06_ev": 4.33, "below_conduction_edge_in_hse06_ev": 0.89}, {"from_charge": "−1", "to_charge": "0", "above_valence_edge_in_hse06_ev": 1.7, "below_conduction_edge_in_hse06_ev": 3.52}, {"from_charge": "−2", "to_charge": "−1", "above_valence_edge_in_hse06_ev": 3.09, "below_conduction_edge_in_hse06_ev": 2.12}], "u_by_charge_in_hse06_ev": {"0": 2.53, "−1": 1.48}, "states_in_hse06": [{"charge": "+1", "unpaired_electrons": 4, "carriers": "on or beside the defect", "lowest_of_the_charges_tried_at_fermi_levels": "below 0.46 eV", "formation_energy_in_r2scan_ev": 4.01, "correction_included_in_hse06_ev": 0.19, "bonds_of_the_added_Fe": "O at 1.69, O at 1.70, O at 1.82, O at 1.87, La at 3.83 Å", "atoms_with_most_spin": [{"atom": "Fe105", "spin": 3.34}, {"atom": "O65", "spin": 0.19, "from_the_added_atom_angstrom": 1.7, "bonds": "Fe at 1.69, La at 2.53, La at 2.60 Å"}, {"atom": "O64", "spin": 0.19, "from_the_added_atom_angstrom": 1.7, "bonds": "Fe at 1.70, La at 2.32, La at 2.83 Å"}, {"atom": "O77", "spin": 0.13, "from_the_added_atom_angstrom": 1.9, "bonds": "Al at 1.80, Al at 1.81, Fe at 1.87, La at 2.67 Å"}], "other_minima": [{"uncorrected_energy_over_this_in_hse06_ev": -0.4, "unpaired_electrons": 6, "carriers": "some trapped elsewhere in the film"}], "unpaired_electrons_tried_in_either_method": [0, 2, 4, 6], "starts": {"HSE06": 2, "r²SCAN": 12}, "largest_force_ev_per_angstrom": 0.029, "relaxed_positions_of_atoms_that_moved_over_0.15_angstrom": {"O64": [5.87, 1.66, 3.07], "O67": [6.85, 10.34, 3.72], "O75": [7.04, 1.85, 7.29], "O84": [3.79, 0.7, 4.31]}}, {"charge": "0", "unpaired_electrons": 5, "carriers": "on or beside the defect", "lowest_of_the_charges_tried_at_fermi_levels": "above 0.46 eV and below 2.99 eV", "formation_energy_in_r2scan_ev": 4.31, "bonds_of_the_added_Fe": "O at 1.79, O at 1.82, O at 1.91, O at 1.91 Å", "atoms_with_most_spin": [{"atom": "Fe105", "spin": 4.12}, {"atom": "O65", "spin": 0.28, "from_the_added_atom_angstrom": 1.8, "bonds": "Fe at 1.79, La at 2.39, La at 2.42 Å"}, {"atom": "O64", "spin": 0.24, "from_the_added_atom_angstrom": 1.8, "bonds": "Fe at 1.82, La at 2.22, La at 2.69 Å"}, {"atom": "O84", "spin": 0.16, "from_the_added_atom_angstrom": 1.9, "bonds": "Al at 1.74, Fe at 1.91, La at 2.50, La at 2.58 Å"}], "unpaired_electrons_tried_in_either_method": [1, 3, 5], "starts": {"HSE06": 1, "r²SCAN": 12}, "largest_force_ev_per_angstrom": 0.016, "relaxed_positions_of_atoms_that_moved_over_0.15_angstrom": {"O64": [6.05, 1.4, 3.48], "O65": [4.98, 3.12, 5.9]}}, {"charge": "−1", "unpaired_electrons": 4, "carriers": "on or beside the defect", "lowest_of_the_charges_tried_at_fermi_levels": "above 2.99 eV and below 4.47 eV", "formation_energy_in_r2scan_ev": 6.69, "correction_included_in_hse06_ev": 0.03, "bonds_of_the_added_Fe": "O at 1.86, O at 1.89, O at 2.04, O at 2.09 Å", "atoms_with_most_spin": [{"atom": "Fe105", "spin": 3.61}, {"atom": "O65", "spin": 0.13, "from_the_added_atom_angstrom": 1.9, "bonds": "Fe at 1.86, La at 2.32, La at 2.33 Å"}, {"atom": "O64", "spin": 0.12, "from_the_added_atom_angstrom": 1.9, "bonds": "Fe at 1.89, La at 2.20, La at 2.67, La at 2.76 Å"}], "unpaired_electrons_tried_in_either_method": [0, 2, 4], "starts": {"HSE06": 1, "r²SCAN": 13}, "largest_force_ev_per_angstrom": 0.022, "relaxed_positions_of_atoms_that_moved_over_0.15_angstrom": {"O62": [2.14, 4.17, 5.41], "O64": [6.19, 1.21, 3.86], "O65": [4.9, 3.37, 6.05], "O67": [6.87, 9.99, 3.77], "O75": [7.05, 1.86, 7.29], "O84": [3.53, 0.68, 4.2], "Fe105": [4.8, 2.3, 4.53]}}, {"charge": "−2", "unpaired_electrons": 3, "carriers": "on or beside the defect", "lowest_of_the_charges_tried_at_fermi_levels": "above 4.47 eV", "formation_energy_in_r2scan_ev": 10.13, "correction_included_in_hse06_ev": 0.32, "bonds_of_the_added_Fe": "O at 1.85, O at 1.89, O at 2.22, O at 2.24, La at 3.52, La at 3.71 Å", "atoms_with_most_spin": [{"atom": "Fe105", "spin": 3.13}], "other_minima": [{"uncorrected_energy_over_this_in_hse06_ev": 0.5, "unpaired_electrons": 5, "carriers": "some trapped elsewhere in the film"}], "unpaired_electrons_tried_in_either_method": [1, 3, 5], "starts": {"HSE06": 2, "r²SCAN": 15}, "largest_force_ev_per_angstrom": 0.043, "relaxed_positions_of_atoms_that_moved_over_0.15_angstrom": {"La23": [7.05, 4.12, 6.3], "O64": [5.9, 1.41, 2.88], "O65": [4.94, 3.16, 5.99], "O84": [3.61, 0.64, 4.21], "Fe105": [5.15, 2.26, 4.39]}}]}